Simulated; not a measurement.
{"formula": "CdFePa2O8", "space_group": "I-4", "property": "Bader charges", "method": {"name": "r²SCAN, with Bader's analysis of the density", "program": "our DFT code", "known_error": "In our tests on over 100 crystals, our DFT code's and VASP's mean charges of an element differed by 0.01 e in the median, and by about 0.3 e at most, in perchlorates, where our DFT code's match a calculation with all the electrons."}, "notes": ["Sites are numbered by element in the order of the structure's list, and are given only where an element's atoms differ by 0.05 e or more.", "A Bader charge is not an oxidation state: in a salt it's usually smaller, and in an alloy it also counts how the atoms share the space.", "Our own script averages the atoms' charges, and gives any maximum of the density on a bond between two like atoms of a non-metal or metalloid to those atoms.", "The values leave out spin–orbit coupling.", "The remaining notes are on the crystal's structure and ground state.", "Few compounds of Pa have been made, so a missing competing phase is likelier than usual.", "With spin–orbit coupling a gap in r²SCAN is usually too narrow, so it needn't be nearer the real one than the gap without.", "r²SCAN can choose the wrong magnetic order, or give one to a crystal that really has none."], "caution": "The crystal's structure or ground state is in some doubt; see the notes after the results.", "structure": {"cell": {"a": 5.32, "c": 10.865}, "sites": [["Cd", "2a", 0, 0, 0], ["Fe", "2c", 0, 0.5, 0.25], ["Pa", "2b", 0, 0, 0.5], ["Pa", "2d", 0, 0.5, 0.75], ["O", "8g", 0.1778, 0.2547, 0.325], ["O", "8g", 0.1843, 0.31, 0.588]], "relaxed_in": "r²SCAN", "starting_structure": "a calculated one from the Alexandria database"}, "values": {"mean_charges_e": {"Cd": 1.38, "Fe": 1.87, "Pa": 3.03, "O": -1.16}, "charges_of_unlike_sites_e": {"O1": -1.13, "O2": -1.2}, "mean_basin_volumes_Å3": {"Cd": 14.5, "Fe": 8.3, "Pa": 14.9, "O": 12.6}}, "ground_state": {"method": "r²SCAN", "program": "our DFT code", "energy_above_hull_meV_per_atom": 91, "magnetic_order": "antiferromagnetic"}, "notes_on_the_results": {"notes": ["The remaining notes are on the crystal's structure and ground state.", "Without a U, the gap in r²SCAN of a compound with moments on an open d shell can be several times too narrow."]}, "run_times": {"this_property": ["Our DFT code, r²SCAN single point with Bader charges (24 atoms, 128 k-points, spin-polarised): 3.6 min on 16 vCPUs (Intel Xeon)."]}}